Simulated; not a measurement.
{"formula": "Sc7Sb2Te2", "space_group": "Imm2", "property": "electric field gradients and quadrupole couplings", "method": {"name": "r²SCAN", "program": "dft", "known_error": "In our tests on 74 crystals, none a known magnet or with a U, 83 quadrupole couplings lay typically 10% from the measured ones, but small ones can be far off, and in four salts with nearly degenerate d orbitals Fe's Mössbauer splittings were mostly 1.6 to 3 times too large."}, "notes": ["The gradients are for atoms at rest. Vzz is the tensor's principal value of largest size. A coupling is the size of eQVzz/h, for the isotope's tabulated quadrupole moment Q (Stone, IAEA, INDC(NDS)-0833, 2021). A site's number counts its element's sites in the structure's order.", "Spin–orbit coupling is left out, which can move the gradients at and beside Sb and Te. In our tests it moved some heavy elements' by next to nothing, and Bi's in Bi₂Se₃ by over half.", "The gradients are those of the magnetic state, whose order, uneven filling of the orbitals or slight distortion can give a site a gradient or an asymmetry that the structure's symmetry forbids. Where it makes a site's atoms differ, the largest is given. An NQR line leaves out the hyperfine field of that order, which would split it.", "The remaining notes are on the crystal's structure and ground state.", "r²SCAN can give a metal moments that are too large, or that the real one lacks, and can choose the wrong order."], "caution": "Some of these results are doubtful; see the notes after them.", "values": {"sites": {"Sc1": {"Vzz_1e21_V_per_m2": 1.34, "asymmetry": 0.92, "isotope": "45Sc", "quadrupole_coupling_size_MHz": 7.13, "highest_NQR_line_MHz": 1.39}, "Sc2": {"Vzz_1e21_V_per_m2": 2.24, "asymmetry": 0.27, "isotope": "45Sc", "quadrupole_coupling_size_MHz": 11.9, "highest_NQR_line_MHz": 2.53}, "Sc3": {"Vzz_1e21_V_per_m2": -1.07, "asymmetry": 0.66, "isotope": "45Sc", "quadrupole_coupling_size_MHz": 5.68, "highest_NQR_line_MHz": 1.16}, "Sc4": {"Vzz_1e21_V_per_m2": 0.84, "asymmetry": 0.05, "isotope": "45Sc", "quadrupole_coupling_size_MHz": 4.45, "highest_NQR_line_MHz": 0.954}, "Sb": {"Vzz_1e21_V_per_m2": -9.62, "asymmetry": 0.86, "Vzz_axis": "along a", "isotope": "121Sb", "quadrupole_coupling_size_MHz": 126, "highest_NQR_line_MHz": 34.2}, "Te1": {"Vzz_1e21_V_per_m2": 3.72, "asymmetry": 0.83}, "Te2": {"Vzz_1e21_V_per_m2": -2.56, "asymmetry": 0.81}}}, "structure": {"cell": {"a": 4.067, "b": 14.451, "c": 8.946}, "sites": [["Sc", "2a", 0, 0, 0], ["Sc", "4d", 0, 0.1219, 0.403], ["Sc", "4d", 0, 0.3228, 0.6186], ["Sc", "4d", 0, 0.349, 0.2202], ["Sb", "4d", 0, 0.2352, 0.9184], ["Te", "2a", 0, 0, 0.6639], ["Te", "2b", 0, 0.5, 0.7577]], "relaxed_in": "r²SCAN", "starting_structure": "a calculated one from the Alexandria database"}, "ground_state": {"method": "r²SCAN", "program": "dft", "energy_above_hull_meV_per_atom": 69, "magnetic_order": "antiferromagnetic"}, "notes_on_the_results": {"notes": ["By Löwdin's projections, Sb's p orbital along the axis of Vzz holds 1.36 electrons, and the two across it 1.35 each on average. These counts move charge from anions to cations, so they compare only between sites with like neighbours, and to about 0.03 electron. In our tests an imbalance of under 0.2 electron followed the gradient poorly.", "At Sc1, Sc2, Sc3, Sc4, Te1 and Te2, a coarser mesh of k-points may change the gradient by up to a quarter, or by 0.04 × 10²¹ V/m² where it is small.", "Where the asymmetry is near 1, Vzz's sign and axis say little."]}, "run_times": {"this_property": ["r²SCAN single point with electric field gradients, 2 runs (22 atoms, spin-polarised): 3.8 min (180 k-points) and 6.2 min (392 k-points) on 16 vCPUs (AMD EPYC).", "r²SCAN single point (22 atoms, 192 k-points, spin-polarised): 4.8 min on 16 vCPUs (AMD EPYC).", "Together these used 3.9 vCPU-hours."]}}